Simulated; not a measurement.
{"material": "amorphous Fe₅₂Ni₂₄B₁₂Co₁₂", "nominal_atomic_percent": {"B": 12.0, "Co": 12.0, "Fe": 52.0, "Ni": 24.0}, "how_its_cells_were_made": "The learned potential PET-OMat-S 1.0 cooled 4 melts of about 100 atoms (starting temperature 2700 to 3100 K) at 75 to 85 K/ps, with its pressure corrected to DFT's, to 45% of their starting temperature, and then to 300 K in a few ps. VASP, in r²SCAN at one k-point, with collinear spin from a ferromagnetic start, then relaxed each glass's atoms and volume at 0 K. So fast a quench leaves more disorder than a real glass has, and the composition may really crystallise or unmix.", "cell": "Number 1 of 4. One cell's values scatter about the glass's.", "atoms_in_the_cell": {"B": 12, "Co": 12, "Fe": 52, "Ni": 24}, "structure": {"method": "A learned potential's quench, relaxed in r²SCAN by VASP.", "cubic_cell_side_angstrom": 10.266, "positions_angstrom": {"B": [[5.06, 7.82, 5.98], [1.27, 7.06, 10.24], [2.08, 0.01, 6.87], [3.92, 2.72, 5.16], [5.46, 4.01, 2.02], [2.06, 5.61, 4.93], [9.62, 10.12, 3.71], [7.28, 10.23, 8.35], [0.31, 9.49, 1.98], [7.4, 4.83, 5.46], [1.76, 2.48, 2.11], [10.12, 3.25, 10.12]], "Co": [[4.5, 9.93, 0.66], [7.17, 2.71, 5.29], [0.94, 8.7, 3.91], [6.33, 6.39, 6.4], [3.42, 3.58, 2.06], [1.7, 7.93, 8.51], [8.37, 6.68, 0.42], [7.61, 0.54, 4.35], [0.38, 10.15, 5.61], [4.31, 9.52, 6.58], [7.19, 8.86, 0.78], [9.09, 3.13, 6.6]], "Fe": [[4.65, 5.94, 2.12], [2.84, 4.03, 6.52], [5.05, 0.8, 4.73], [0.44, 1.25, 0.59], [1.35, 6.16, 6.86], [7.05, 8.61, 6.76], [8.85, 8.3, 2.63], [0.65, 4.19, 5.46], [8.72, 0.52, 6.69], [2.64, 9.22, 2.35], [9.91, 3.09, 2.1], [6.87, 7.02, 2.35], [8.94, 4.21, 4.27], [8.63, 0.46, 1.89], [3.22, 9.72, 8.62], [5.28, 2.79, 7.02], [3.66, 1.13, 2.78], [8.65, 4.4, 9.08], [7.05, 4.73, 0.88], [3.84, 8.65, 4.39], [9.89, 8.49, 0.26], [2.98, 1.45, 0.53], [4.36, 4.64, 0.19], [0.14, 6.56, 4.55], [1.91, 1.5, 8.66], [0.75, 7.26, 2.02], [9.09, 5.58, 6.67], [5.7, 8.99, 9.02], [0.42, 9.95, 8.21], [5.33, 4.47, 5.49], [1.74, 9.51, 0.24], [9.03, 5.7, 2.5], [1.06, 0.82, 3.01], [3.49, 7.71, 0.15], [0.95, 1.93, 6.44], [0.07, 5.22, 0.46], [4.82, 1.22, 8.88], [7.47, 2.06, 8.18], [4.84, 5.15, 7.98], [1.21, 4.7, 2.98], [8.22, 2.54, 0.36], [7.15, 6.44, 8.58], [1.79, 3.57, 0.31], [6.3, 8.88, 4.37], [7.46, 2.6, 2.73], [9.87, 8.03, 6.8], [6.2, 0.59, 6.7], [7.9, 6.68, 4.61], [8.38, 8.45, 8.69], [3.47, 3.27, 8.77], [0.72, 4.09, 8.12], [2.47, 5.65, 9.0]], "Ni": [[6.71, 4.81, 3.42], [5.2, 2.84, 3.6], [6.63, 0.75, 0.0], [5.27, 6.68, 4.22], [6.07, 3.44, 9.35], [4.93, 8.35, 2.27], [8.79, 0.24, 9.68], [2.66, 6.83, 3.48], [10.0, 6.54, 8.78], [2.6, 0.28, 4.85], [3.56, 4.68, 4.07], [9.59, 1.89, 4.4], [2.05, 8.4, 6.11], [3.65, 6.34, 5.97], [7.08, 4.29, 7.33], [4.27, 7.43, 8.02], [5.75, 6.91, 0.13], [8.75, 8.81, 4.96], [5.3, 2.28, 1.1], [2.42, 5.79, 1.2], [6.14, 0.32, 2.43], [3.41, 1.53, 6.74], [9.82, 2.02, 8.59], [2.1, 2.69, 4.21]]}}, "density": {"method": "The volume that VASP's r²SCAN gave after the learned potential's quench.", "known_error": "Against 31 measured amorphous metals it was 3% high on average, and its root-mean-square error in a change was 9%.", "g_per_cm3": 7.9}}